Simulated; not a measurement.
{"formula": "Sc4ZnGaO", "space_group": "Cmcm", "property": "optical response and colour of a metal", "method": {"name": "r²SCAN", "program": "dft", "known_error": "In our tests on 21 metals, its reflectance near 633 nm missed the measured one by 4 percentage points in the median, but by 19 to 28 in copper, TiN and AuAl₂, and in an earlier test by 38 in VN."}, "notes": ["The spectrum is that of independent particles, without local fields or spin–orbit coupling. The free electrons' damping isn't calculated, but taken as 0.1 eV. The transitions between bands are smeared by 0.1 eV, and their lifetimes, which would smooth peaks and dips, are left out.", "A reflectance is a flat surface's at normal incidence, and the colour is that of its mirror reflection in daylight. They and ε are means over polarisations. The film is free-standing and has that mean ε, and the sunlight is AM1.5G. The sphere is far smaller than the wavelength, and a value for a range is a mean over photon energy.", "The lowest plasmon is taken as the first energy at which ε₁ rises through zero with an ε₂ under 2, or under 5 if that zero is sharp. The strongest peak of energy loss can lie far higher. Over 8 eV ε₁ often grazes zero, so the plasmon can be many eV wide, and another zero could have counted. Its energy hasn't been tested against measurement."], "values": {"unscreened_plasma_energy_of_free_electrons_eV": 1.84, "least_unscreened_plasma_energy_over_polarisations_eV": 1.7, "polarisation_of_plasmon_and_onset": "along c", "lowest_plasmon_eV": 13.67, "interband_onset_eV": null, "reflectance_percent": {"450 nm": 48, "550 nm": 49, "633 nm": 53, "650 nm": 52}, "permittivity_at_633_nm": {"ε1": -0.52, "ε2": 19}, "interband_ε2": {"0.5 eV": 15, "0.75 eV": 41, "1 eV": 42, "1.25 eV": 36, "1.5 eV": 23, "2 eV": 18, "3 eV": 11, "5 eV": 5.8}, "plasmonic_quality_−ε1/ε2_at_633_nm": 0.03, "colour_CIELAB": {"L*": 76, "a*": 2, "b*": 2, "C*": 3}, "sunlight_absorbed_by_an_opaque_piece_percent": 45, "daylight_through_a_10_nm_film_percent": 28, "width_of_hyperbolic_range_eV": 0.0, "absorption_of_a_small_sphere_in_water_um2_per_um3": {"400 to 700 nm": 19, "700 to 1350 nm": 5.2}, "mean_interband_ε2_from_800_to_2500_nm": 34}, "structure": {"cell": {"a": 5.993, "b": 14.26, "c": 5.991}, "sites": [["Sc", "4c", 0, 0.077, 0.25], ["Sc", "4c", 0, 0.4203, 0.25], ["Sc", "8d", 0.25, 0.25, 0], ["Zn", "4c", 0, 0.883, 0.25], ["Ga", "4c", 0, 0.6152, 0.25], ["O", "4c", 0, 0.2499, 0.25]], "relaxed_in": "r²SCAN", "starting_structure": "a calculated one from the Alexandria database"}, "ground_state": {"method": "r²SCAN", "program": "dft", "energy_above_hull_meV_per_atom": 95, "magnetic_order": "none"}, "notes_on_the_results": {"notes": ["The free electrons' plasma energy is 1.84 eV (1.7 along a, 1.9 along b and 1.9 along c). The plasmon is given for light polarised along c, where the crystal conducts best. That polarisation's ε₁ first rises through zero at 0.27 eV, but with an ε₂ of 21 that is too damped to count as a plasmon. The lowest zero that is sharp, or has little loss, is the plasmon at 13.67 eV. By axis, the lowest plasmons are: none under 8 eV (a zero at 0.30 eV is too damped) along a, 5.27 eV (a zero at 0.29 eV is too damped) along b and none under 8 eV (a zero at 0.27 eV is too damped) along c.", "Up to 8 eV, the mean ε₂ of the transitions between bands has a local peak of 42 at 1.0 eV. For light polarised along c, the ε₂ of the transitions between bands is already over 1 at 0.3 eV, the lowest energy that is looked at, so no onset is given. A clear window, in which it stays under 1 just above the plasmon, is looked for only where the plasmon lies under 5 eV.", "At 633 nm, by axis, ε is 1.9 + 17i along a, −5.3 + 21i along b and 1.9 + 18i along c. Depending on the polarisation, it reflects 50% along a, 60% along b and 50% along c, a contrast of 10 points.", "The absorption of a small sphere of it in water has no strong, clear peak between 0.5 and 5 eV, but rises to 74 μm² per μm³ by 5 eV. The sphere's plasmon needs ε₁ near −3.5 and a small ε₂.", "From 3.57 eV to 4.61 eV, ε₁ is negative for one polarisation and positive for another, and that is the widest of several such stretches. But to count as hyperbolic it has to be larger in size than ε₂ in both, and no such range is 0.05 eV wide. Within that stretch it comes nearest at 4.14 eV, where ε is −1.3 + 7.1i along a, 1.4 + 5.7i along b and −1.4 + 6.0i along c."]}, "run_times": {"this_property": ["r²SCAN single point with independent-particle optics (14 atoms, 256 k-points, 191 bands, k·p interpolation between the k-points): 4.8 min on 4 vCPUs (Intel Xeon)."]}}